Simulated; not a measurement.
{"formula": "TlF3", "space_group": "Pnma", "property": "effective masses", "method": {"name": "r²SCAN without spin–orbit coupling or phonons, as the bare bands' conductivity masses, averaged over each edge's carriers at 300 K", "program": "Our DFT code and BoltzTraP2 26.3.1"}, "notes": ["A carrier's mass is the harmonic mean over directions.", "The distance to the next band is the least at one k-point, among the states within 0.1 eV of the edge.", "Coordinates of k are in the reciprocal axes of the conventional cell.", "The remaining notes are on the crystal's structure and ground state.", "The gap of a halide in r²SCAN is typically 25 to 35% too narrow, by our tests."], "caution": "Some of these results are doubtful; see the notes after them.", "values": {"electron_mass_mₑ": 0.32, "electron_masses_by_direction_mₑ": {"along b": 0.32, "along a": 0.32, "along c": 0.33}, "electron_density_of_states_mass_mₑ": 0.32, "effective_density_of_conduction_states_at_300_K_per_cm3": 4.5e+18, "conduction_bottom_at": "Γ", "distance_to_the_next_conduction_band_eV": 2.86, "hole_mass_mₑ": 7.8, "hole_masses_by_direction_mₑ": {"along b": 3.2, "along a": 21, "along c": 41}, "hole_density_of_states_mass_mₑ": 19, "effective_density_of_valence_states_at_300_K_per_cm3": 2e+21, "valence_top_at": "near k = (0.4, 0, 0.28)", "distance_to_the_next_valence_band_eV": 0.0}, "structure": {"cell": {"a": 5.908, "b": 7.023, "c": 4.828}, "sites": [["Tl", "4c", 0.1296, 0.25, 0.04], ["F", "4c", 0.464, 0.25, 0.8682], ["F", "8d", 0.1627, 0.5675, 0.8405]], "relaxed_in": "r²SCAN", "starting_structure": "a measured one from the Crystallography Open Database"}, "ground_state": {"method": "r²SCAN", "program": "our DFT code", "energy_above_hull_meV_per_atom": 0, "magnetic_order": "none"}, "notes_on_the_results": {"notes": ["The gap of these bands, 1.98 eV, is well under HSE06's with spin–orbit coupling, 3.30, so their edges may be other states than the real ones, or have other shapes.", "The remaining notes are on the crystal's structure and ground state.", "Only estimates put some other structures of this formula higher, so one may still be lower. They rest partly on a stored DFT result in VASP's r²SCAN, shifted by a fit to the scale of our DFT code's r²SCAN, and partly on a structure that a learned potential relaxed, and DFT didn't."], "on_the_method": {"known_error": "We have no test on bands as narrow as its holes', whose masses depend strongly on the functional, and whose real carriers often hop as small polarons."}}, "run_times": {"this_property": ["Our DFT code, r²SCAN single point with band energies, 2 runs (16 atoms, 48 k-points): 6 s (bands at 1 k-point) and 14 s (bands at 54 k-points) on 4 vCPUs (AMD EPYC).", "Our DFT code, r²SCAN single point with band energies, 5 runs (16 atoms, 48 k-points): from 6 s (bands at 67 k-points) to 12 s (bands at 320 k-points) on 16 vCPUs (AMD EPYC), summing to 43 s.", "BoltzTraP2, band interpolation and Boltzmann transport (16 atoms, 13 bands, 502 irreducible k-points): 28 s on 4 vCPUs (AMD EPYC).", "Together these used 15 vCPU-minutes."]}}